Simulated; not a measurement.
{"formula": "C6H8CdN6O6", "space_group": "P2_1/c", "property": "refractive index and optical absorption", "method": {"name": "r²SCAN+rVV10 by independent particles, moved to HSE06's gap, without excitons, local fields, phonons or spin–orbit coupling", "program": "dft", "known_error": "In our tests on three crystals of molecules or rare-gas atoms the refractive index was 6 to 9% too high, partly because their relaxed cells are denser than the measured ones."}, "notes": ["Local fields, which are strong in a molecule or a molecular ion, would lower the index most along its bonds, and can halve the birefringence, though they hardly changed a carbonate's.", "The onsets rest on HSE06's gap, which is too narrow in such crystals, and leave out excitons, which lower a real edge and so take back much of that error, or reverse it. In our two tests, that gap lay 0.3 and 0.4 eV above the measured edge of absorption.", "Coordinates of k are in the reciprocal axes of the conventional cell.", "The remaining notes are on the crystal's structure and ground state.", "In a crystal of molecules, the gap in r²SCAN+rVV10 was typically 35 to 45% narrower than by G₀W₀ in our tests."], "structure": {"cell": {"a": 9.318, "b": 8.695, "c": 6.608, "beta": 90.76}, "sites": [["Cd", "2a", 0, 0, 0], ["C", "4e", 0.227, 0.2438, 0.5759], ["C", "4e", 0.2994, 0.1111, 0.1381], ["C", "4e", 0.3237, 0.6239, 0.7123], ["O", "4e", 0.0973, 0.594, 0.2055], ["O", "4e", 0.1039, 0.2425, 0.9949], ["O", "4e", 0.2888, 0.1182, 0.6086], ["N", "4e", 0.2274, 0.5249, 0.6409], ["N", "4e", 0.4339, 0.1005, 0.2031], ["N", "4e", 0.4467, 0.5495, 0.7489], ["H", "4e", 0.0249, 0.6335, 0.1101], ["H", "4e", 0.1606, 0.5199, 0.138], ["H", "4e", 0.3072, 0.745, 0.7379], ["H", "4e", 0.4558, 0.0924, 0.697]], "relaxed_in": "r²SCAN+rVV10", "starting_structure": "a measured one from the Crystallography Open Database"}, "values": {"refractive_index_at_long_wavelengths": 1.67, "electronic_permittivity": 2.79, "refractive_index_at_589_nm": 1.69, "refractive_index_at_589_nm_by_polarisation": {"at 21° from c": 1.48, "along b": 1.77, "at 22° from a": 1.81}, "birefringence_at_long_wavelengths": 0.31, "birefringence_at_589_nm": 0.33, "abbe_number": 41, "onset_of_direct_absorption_at_1_per_μm_eV": 5.86, "onset_above_band_gap_eV": 0.09, "onset_of_direct_absorption_at_10_per_μm_eV": 6.04, "direct_absorption_at_589_nm_per_μm": 0, "efficiency_of_an_ideal_solar_cell_0.5_μm_thick_by_direct_absorption_percent": 0.0}, "ground_state": {"method": "r²SCAN+rVV10", "program": "dft", "energy_above_hull_meV_per_atom": 141, "magnetic_order": "none"}, "notes_on_the_results": {"notes": ["Every transition is moved up by 1.22 eV, which makes the least direct gap 5.77 eV, as in HSE06. That is also its band gap.", "The transition across r²SCAN+rVV10's least direct gap, at the zone-boundary point k = (0.5, 0, 0), is forbidden or nearly so: its Kane energy 2|p|²/m is under 0.01 eV. The first transition at that point whose mean Kane energy is 1 eV or more lies 0.40 eV higher.", "Some polarisation reaches 1 per μm at 5.81 eV, and at 6.04 eV all of them do, a spread of 0.23 eV. The first polarisation lies along b and the last at 20° from c, 90° apart.", "Up to 13 eV, the mean ε₂, smoothed by 0.1 eV, has peaks of 2.7 at 6.4 eV, 3.2 at 7.4 eV, 1.9 at 8.6 eV and 2.5 at 10.5 eV.", "The remaining notes are on the crystal's structure and ground state.", "Its volume ends 6% smaller than in the measured structure from which it began. The calculation leaves out thermal and zero-point expansion."]}, "run_times": {"this_property": ["HSE06 single point with band energies (54 atoms, 12 k-points, bands at 10 k-points): 34 s on 16 vCPUs (AMD EPYC).", "r²SCAN+rVV10 single point with independent-particle optics (54 atoms, 36 k-points, 18-point k-mesh for the optics, 248 bands, k·p interpolation between the k-points): 32 s on 16 vCPUs (AMD EPYC).", "r²SCAN+rVV10 single point with independent-particle optics (54 atoms, 36 k-points, 1 k-point for the optics, 88 empty bands): 23 s on 16 vCPUs (AMD EPYC).", "Together these used 24 vCPU-minutes."]}}